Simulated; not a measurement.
{"formula": "Rb3K4LiCl8", "space_group": "C2/m", "property": "Bader charges", "method": {"name": "r²SCAN+rVV10, with Bader's analysis of the density", "program": "our DFT code", "known_error": "In our tests on over 100 crystals, our DFT code's and VASP's mean charges of an element differed by 0.01 e in the median, and by about 0.3 e at most, in perchlorates, where our DFT code's match a calculation with all the electrons."}, "notes": ["A Bader charge is not an oxidation state: in a salt it's usually smaller, and in an alloy it also counts how the atoms share the space.", "Our own script averages the atoms' charges, and gives any maximum of the density on a bond between two like atoms of a non-metal or metalloid to those atoms.", "The remaining notes are on the crystal's structure and ground state.", "The gap of a halide in r²SCAN+rVV10 is typically 25 to 35% too narrow, by our tests."], "values": {"mean_charges_e": {"Rb": 0.84, "K": 0.85, "Li": 0.94, "Cl": -0.86}, "mean_basin_volumes_Å3": {"Rb": 27.4, "K": 21.7, "Li": 5.0, "Cl": 39.4}}, "structure": {"cell": {"a": 15.365, "b": 8.869, "c": 8.802, "beta": 124.89}, "sites": [["Rb", "2a", 0, 0, 0], ["Rb", "4e", 0.25, 0.25, 0], ["K", "2c", 0, 0, 0.5], ["K", "2d", 0, 0.5, 0.5], ["K", "4f", 0.25, 0.25, 0.5], ["Li", "2b", 0, 0.5, 0], ["Cl", "4i", 0.2475, 0, 0.7382], ["Cl", "4i", 0.255, 0, 0.2649], ["Cl", "8j", 0.0043, 0.2782, 0.2344]], "relaxed_in": "r²SCAN+rVV10", "starting_structure": "a calculated one from the Alexandria database"}, "ground_state": {"method": "r²SCAN+rVV10", "program": "our DFT code", "energy_above_hull_meV_per_atom": 57, "magnetic_order": "none"}, "run_times": {"this_property": ["Our DFT code, r²SCAN+rVV10 single point with Bader charges (16 atoms, 72 k-points): 23 s on 16 vCPUs (Intel Xeon)."]}}